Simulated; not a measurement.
{"formula": "MnAl", "space_group": "P4/mmm", "property": "lattice thermal conductivity", "of": {"temperature_K": 300}, "method": {"name": "the phonons' Boltzmann equation with three-phonon, four-phonon and isotope scattering but none by electrons or spins, and wave-like tunnelling between branches, on forces from r²SCAN", "program": "The DFT code, phono3py 4.13 and FourPhonon 1.3, with our own scripts for the force constants", "known_error": "In our test on six metals, against the lattice's part in published calculations that have the electrons' scattering, three came within 15% and three were about 2 to 4 times too high, and four carbides and nitrides that we checked for their high values were 4 to 9 times too high."}, "notes": ["The conductivity is a mean over directions, for the perfect lattice as it is at 0 K, whether or not that survives to this temperature.", "The force constants were fitted to the forces in 78 randomly displaced supercells, without the long-range forces of Born charges, which need a gap.", "The forces are those of the antiferromagnetic state that was calculated, at 0 K. Heat that the spins carry is left out, and so is their scattering of phonons. That scattering would lower the lattice's part, above all where the spins are disordered.", "In r²SCAN the crystal has no gap, or one of under 0.1 eV. Heat that electrons carry, which is most of a good metal's, is left out, and so is their scattering of phonons. In our test, InAs, InSb and black phosphorus, whose calculated gaps are under 0.1 eV, came within 13% of their measured conductivities. Cu, TiC and θ-TaN came within 15% of the lattice's part in published calculations that have that scattering, but W was 4 times as high. Al was about 2 to 3.5 times as high as published even without it. TiN, HfN, TaC and NbC, which were checked for their high values, were 4 to 9 times as high as published lattice parts.", "The strongest bonds set the cubic forces' share, which says little of a loosely held atom.", "The carriers' medians are weighted by the heat that each mode carries, and that of the free path needn't be the product of the other two. These medians follow whichever modes still carry the heat, so more scattering can raise them.", "Branches are counted from the lowest at each wavevector.", "The phonons' mesh has 10,051 wavevectors, and a listed mode's share of the heat is that of all its equivalent wavevectors together. The modes nearest Γ also stand for the longer waves that the mesh misses, so their shares, and those of the lowest frequencies, depend on the mesh.", "The grains' walls are taken to scatter every phonon. The values by axis within one grain have the bulk crystal's tunnelling.", "The heat capacity and the diffusivity too are the vibrations' alone.", "The supercells' electrons are smeared by 0.2 eV, which weakens any anomaly that comes from the Fermi surface.", "Wavevectors q are in the reciprocal axes of the conventional cell.", "The remaining notes are on the crystal's structure and ground state.", "r²SCAN can give a metal moments that are too large, or that the real one lacks, and can choose the wrong order.", "r²SCAN's large moments on Mn made several metals' volumes over 5% too large in our tests."], "caution": "The crystal's structure or ground state is in some doubt; see the notes after the results.", "values": {"conductivity_W_per_m_K": 28, "conductivity_by_axis_W_per_m_K": {"a": 28, "b": 28, "c": 26}, "isotopically_pure_conductivity_W_per_m_K": 28, "conductivity_in_100_nm_grains_W_per_m_K": 20, "conductivity_by_axis_within_one_100_nm_grain_W_per_m_K": {"a": 21, "b": 21, "c": 19}, "frequency_below_which_heat_is_carried_in_100_nm_grains_cm-1": {"50%": 166, "90%": 276}, "percent_of_heat_by_the_lowest_three_branches_in_100_nm_grains": 83, "lattice_thermal_diffusivity_mm2_per_s": 10, "isochoric_heat_capacity_MJ_per_m3_K": 2.65, "heat_carriers": {"median_free_path_nm": 22, "median_speed_km_per_s": 3.3, "median_lifetime_ps": 6.9, "percent_of_heat_capacity_that_carries_half_the_heat": 7.5}, "frequency_below_which_heat_is_carried_cm-1": {"50%": 151, "90%": 266}, "percent_of_heat_by_frequency_cm-1": {"0 to 50": 10, "50 to 100": 19, "100 to 150": 20, "150 to 200": 28, "200 to 250": 9, "250 to 300": 10, "over 300": 3}, "percent_of_heat_by_branch": {"1": 33, "2": 26, "3": 27, "4": 8, "5": 4, "6": 2}, "modes_that_carry_the_most_heat": [{"branch": 3, "at": "q = (1/23, 0, 0)", "equivalent_wavevectors": 4, "frequency_cm-1": 34, "speed_km_per_s": 6.6, "lifetime_ps": 70, "percent_of_heat": 1.4}, {"branch": 1, "at": "q = (1/23, 0, 0)", "equivalent_wavevectors": 4, "frequency_cm-1": 21, "speed_km_per_s": 4.0, "lifetime_ps": 150, "percent_of_heat": 1.1}, {"branch": 1, "at": "q = (0, 0, 1/19)", "equivalent_wavevectors": 2, "frequency_cm-1": 24, "speed_km_per_s": 4.9, "lifetime_ps": 200, "percent_of_heat": 1.0}, {"branch": 3, "at": "q = (2/23, 1/23, 1/19)", "equivalent_wavevectors": 16, "frequency_cm-1": 84, "speed_km_per_s": 6.6, "lifetime_ps": 18, "percent_of_heat": 0.9}, {"branch": 3, "at": "q = (1/23, 1/23, 0)", "equivalent_wavevectors": 4, "frequency_cm-1": 45, "speed_km_per_s": 6.0, "lifetime_ps": 51, "percent_of_heat": 0.7}, {"branch": 3, "at": "q = (1/23, 0, 1/19)", "equivalent_wavevectors": 8, "frequency_cm-1": 50, "speed_km_per_s": 6.9, "lifetime_ps": 18, "percent_of_heat": 0.6}, {"branch": 3, "at": "q = (2/23, 1/23, 0)", "equivalent_wavevectors": 8, "frequency_cm-1": 73, "speed_km_per_s": 6.2, "lifetime_ps": 28, "percent_of_heat": 0.6}, {"branch": 1, "at": "q = (1/23, 0, 1/19)", "equivalent_wavevectors": 8, "frequency_cm-1": 23, "speed_km_per_s": 3.5, "lifetime_ps": 65, "percent_of_heat": 0.6}], "heat_capacity_weighted_anharmonic_linewidth_percent_of_frequency": 0.6, "cubic_forces_at_classical_thermal_displacements_percent_of_harmonic": 15, "four_phonon_percent_of_heat_carrying_phonons_scattering": 9, "tunnelling_percent_of_conductivity": 0}, "structure": {"cell": {"a": 2.784, "c": 3.584}, "sites": [["Mn", "1a", 0, 0, 0], ["Al", "1d", 0.5, 0.5, 0.5]], "relaxed_in": "r²SCAN", "starting_structure": "a calculated one from the Materials Project"}, "ground_state": {"method": "r²SCAN", "program": "dft", "energy_above_hull_meV_per_atom": 0, "magnetic_order": "antiferromagnetic"}, "notes_on_the_results": {"notes": ["The conductivity would be 15% higher without four-phonon scattering, and 10% lower in the relaxation-time approximation.", "Our own correction for the longest sound waves, which phono3py's mesh samples poorly, gives 3% of the conductivity.", "By the fitted force constants, the lowest optical mode at Γ is 283 cm⁻¹, moving the atoms mostly perpendicular to c, with 67% of its kinetic energy on Al and 33% on Mn; and the lowest mode of the waves that double the cell, at R, is 152 cm⁻¹, moving the atoms mostly along c, with 86% of its kinetic energy on Mn and 14% on Al.", "A separate calculation of its harmonic spectrum, by frozen waves, found no imaginary mode at its own wavevectors.", "The remaining notes are on the crystal's structure and ground state.", "The crystal's relaxation began in space group Pm-3m with 2 atoms in the primitive cell, and didn't keep that symmetry.", "Against the structure on which the magnetic orders were first compared, the lowest one's relaxation strains the crystal by up to 16.8%."]}, "run_times": {"this_property": ["Drawing of randomly displaced supercells: 1 s on 4 vCPUs (AMD EPYC).", "r²SCAN single point, 82 runs (spin-polarised): from 13 s (16 atoms, 80 k-points) to 2.7 min (32 atoms, 120 k-points) on 16 vCPUs, summing to 40 min.", "phono3py and FourPhonon, phonon Boltzmann transport with three-phonon scattering and randomly sampled four-phonon processes, after a fit of force constants to given forces (2 atoms, 10,051 three-phonon q-points): 6.9 min on 16 vCPUs (Intel Xeon).", "Together these used 13 vCPU-hours."]}}